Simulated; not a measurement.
{"formula": "BaGeTeO6", "space_group": "P-6c2", "property": "point defect", "of": {"defect": "Er on Ba's site"}, "method": {"name": "r²SCAN supercell at one k-point, searched from several starting structures in PBEsol, corrected for its size, and set against HSE06's band edges, with the 4f electrons of Er held in the core, as many as Er³⁺ has", "program": "VASP 6.6.1, with our DFT code for the band edges and the permittivity, and pydefect 0.10.1 for the correction", "known_error": "This sort of defect wasn't checked systematically, but donors' levels deeper than 0.1 eV were 0.4 eV from measured ones on average, and anion vacancies' 0.6 eV; any level at which the 4f shell of Er gains or loses an electron is missing, and so is any charge that needs one; formation energies were 0.5 eV off for Schottky and Frenkel pairs, nearly all in halides, and a like calculation of neutral oxygen vacancies was 0.8 eV off."}, "notes": ["Charges from +1 to −1 were calculated, in a supercell of 72 atoms whose images lie 10.2 Å apart. There, at one mean-value k-point, away from Γ, VASP relaxed twelve defect structures with PBEsol, and then, with r²SCAN, the best at each charge that the defect held. A relaxation stops, often at its first step in the second functional, once it is predicted to gain under 4 meV more in the first or 8 meV in the second, and that gain is counted. One that runs out of steps may have up to 50 meV left. The size correction (after Kumagai and Oba) uses a static permittivity of 7.7 to 9.7 by axis.", "The 4f electrons of Er are held in the core, so any band edge, level or trapping that they would bring is left out.", "The remaining notes are on the crystal's structure and ground state.", "The gap in r²SCAN is typically 20 to 30% too narrow, by our tests."], "caution": "Some of these results are doubtful; see the notes after them.", "values": {"host_band_gap_eV": 4.95, "stable_charges": null, "transition_levels": [{"charges": "+1/0", "above_valence_band_eV": null, "below_conduction_band_eV": null}, {"charges": "0/-1", "above_valence_band_eV": null, "below_conduction_band_eV": null}], "formation_energy_with_fermi_level_at_valence_band_top_eV": {"+1": -0.9, "0": null, "-1": 7.22}, "formation_energy_with_fermi_level_in_mid_gap_eV": 1.58, "growth_for_these_energies": {"favours_the_defect": "most", "chemical_potentials_from_elements_at_0_K_eV": {"Er": -8.9, "Ba": -6.72}, "in_equilibrium_with": ["O₂ gas at 1000 K and 1 bar", "solid GeO₂ from the Materials Project", "solid Er₂Te₄O₁₁ from the Materials Project", "solid Er₂TeO₆ from the Materials Project"]}, "unpaired_electrons_outside_4f_shells": {"+1": 0, "0": 1, "-1": 0}}, "structure": {"cell": {"a": 5.109, "c": 11.669}, "sites": [["Ba", "2b", 0, 0, 0.25], ["Ge", "2c", "1/3", "2/3", 0], ["Te", "2e", "2/3", "1/3", 0], ["O", "12l", 0.0039, 0.3885, 0.093]], "relaxed_in": "r²SCAN", "starting_structure": "a calculated one from the Open Quantum Materials Database"}, "ground_state": {"method": "r²SCAN", "program": "our DFT code", "energy_above_hull_meV_per_atom": 0, "magnetic_order": "none"}, "notes_on_the_results": {"notes": ["Aligned by the mean electrostatic potential, HSE06's valence-band top lies 0.79 eV below r²SCAN's, and its conduction-band bottom 0.33 eV above r²SCAN's, whose gap is 3.82 eV with the supercell's settings. These values leave out spin–orbit coupling, which hardly changes the ground state's gap. Unless it is said below, a deep level stays put while those edges move, so its depth changes by that edge's shift.", "The charges' crossing (+1/−1) lies 4.06 eV above the valence-band top.", "At a charge of +1, it has 6 O at 2.46 to 2.52 Å, where Ba had 6 O at 2.69 Å. At a charge of −1, it has 5 O at 2.12 to 2.51 Å, where Ba had 6 O at 2.69 Å (of which 2 O are now 3.65 to 3.72 Å away), and lies 1.2 Å off the site, and one O atom has moved 0.8 Å off its site. At a charge of 0 the defect has the localised electron. 27% of its orbital is on one Te, with 60% in all on five O nearby. The Te's 6 bonds to O, of 1.92 to 1.99 Å, lengthen by between 0.01 and 0.35 Å.", "The following capture's numbers are only for information, and aren't settled, since the energy of one of its two charges isn't. At a charge of 0 the defect can capture a hole from the valence-band top, which frees 3.75 eV. The atoms then move, by 4.8 amu^½ Å in mass-weighted distance, and give 1.58 eV to phonons, so the emission peaks at 2.16 eV. Of that relaxation, 0.30 eV is the correction for the cell's size, mostly for the ions' polarisation beyond it. The motion and its forces are only those within the cell. By the forces that set off that motion, the phonons' mean energy is 60 meV, and so the Huang–Rhys factor is 26. That makes the band 0.72 eV wide at half its height in the cold, and 0.80 eV at 300 K. The two states' parabolas cross 0.74 eV up, which is the classical barrier to capture without light. Any error in HSE06's gap passes into these energies.", "At a charge of 0 the electron is loosely trapped. In our tests such ones came out up to 1.1 eV deeper than in HSE06, so that charge's energy and levels aren't settled.", "These numbers aren't settled, and are only for information. The charges that came out stable are +1, 0 and −1. With the Fermi level at the valence-band top, the formation energy came out at 2.85 eV at a charge of 0. A localised carrier's energy is from an orbital of the distorted cell without it, and moves with its band edge from r²SCAN to HSE06. Counted from the valence-band top, the runs put the level (+1/0) at 3.75 eV and the level (0/−1) at 4.37 eV.", "O₂ is taken as no richer than at 1000 K and 1 bar, and all else is at 0 K. With the Fermi level less than 0.90 eV above the valence-band top its energy is below zero, so it would form until it had pushed the Fermi level back.", "Only the nearest neighbours are listed, so longer bonds may be left out. HSE06 often makes so wide a gap too narrow, by a few tenths of an eV or, in the widest, by over 2 eV, so levels may lie further from one edge or both than is given, and one just inside the true gap may be missed. The edges' error also passes into the formation energies of charged states, and of those with a shallow or localised carrier."]}, "run_times": {"this_property": ["Our DFT code, r²SCAN single point (18 atoms, 50 k-points): 15 s on 4 vCPUs (AMD EPYC).", "Our DFT code, HSE06 single point with band energies (18 atoms, 32 k-points, bands at 1 k-point): 45 s on 16 vCPUs (AMD EPYC).", "Our DFT code, r²SCAN single point with band energies (18 atoms, 108 k-points, bands at 4 k-points): 20 s on 4 vCPUs (AMD EPYC).", "Our DFT code, r²SCAN DFPT Γ-point phonons, permittivity and Born charges with their ground state (18 atoms, 50 k-points, further k-points of its own for the field's response): 74 s on 16 vCPUs (Intel Xeon).", "pydefect, finite-size charge corrections, 15 runs: 2 to 4 s each on 4 vCPUs (AMD EPYC), summing to 34 s.", "Its runs, timed or not, include those on the perfect crystal, and any on an element, but not those behind its hull of competing phases."]}}